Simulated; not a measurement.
{"formula": "Sr3SeS2", "space_group": "Immm", "property": "Seebeck coefficient against doping and temperature", "of": {"carriers": "holes"}, "method": {"name": "Boltzmann equation at a constant relaxation time, on r²SCAN's bands with spin–orbit coupling and without rVV10", "program": "The DFT code and BoltzTraP2 26.3.1", "known_error": "In our only tests with gaps over 1 eV in r²SCAN, on three oxides and TiCoSb, whose gaps reach 2.2 eV, it fell short of all 14 measured coefficients, typically by a third."}, "notes": ["BoltzTraP2 interpolated the bands from 304 k-points that symmetry leaves distinct, and misses further points near the edges by about 1 meV.", "Each mass is that of one parabolic band with as many holes and the same conductivity or Seebeck coefficient.", "The values without an axis are for grains of all orientations side by side.", "While one sign of carrier conducts, the coefficient depends on how the relaxation time changes with energy, and not on its length. The second set of values has scattering in proportion to the density of states, which in doped crystals missed measurements by more, nearly always falling short, and sometimes had the wrong sign.", "Doping only moves the Fermi level in the static crystal's bands, which is crude at 10²¹ per cm³. Phonon drag and polarons are left out, and whether the crystal can be so doped or so heated isn't calculated.", "The remaining notes are on the crystal's structure and ground state.", "The gap in r²SCAN+rVV10 is typically 20 to 30% too narrow, by our tests."], "structure": {"cell": {"a": 4.304, "b": 6.098, "c": 12.926}, "sites": [["Sr", "2a", 0, 0, 0], ["Sr", "4i", 0, 0, 0.3279], ["Se", "2d", 0.5, 0, 0.5], ["S", "4j", 0.5, 0, 0.166]], "relaxed_in": "r²SCAN+rVV10", "starting_structure": "a calculated one from the Alexandria database"}, "values": {"net_doping_per_cm3": [1e+18, 1e+19, 1e+20, 1e+21], "seebeck_coefficient_microvolt_per_K": {"300 K": [503, 311, 147, 55], "600 K": [625, 428, 241, 107], "900 K": [700, 502, 310, 150]}, "seebeck_coefficient_with_scattering_by_density_of_states_microvolt_per_K": {"300 K": [403, 216, 82, 11], "600 K": [528, 332, 155, 33], "900 K": [599, 402, 212, 61]}, "seebeck_coefficient_by_axis_microvolt_per_K": {"a": {"300 K": [484, 294, 139, 54], "600 K": [615, 419, 236, 108], "900 K": [697, 499, 308, 152]}, "b": {"300 K": [522, 328, 156, 58], "600 K": [638, 441, 252, 116], "900 K": [714, 517, 324, 163]}, "c": {"300 K": [512, 319, 149, 52], "600 K": [624, 426, 238, 96], "900 K": [689, 491, 298, 131]}}, "conductivity_over_relaxation_time_1e18_per_ohm_m_s": {"300 K": [0.032, 0.32, 2.9, 22], "600 K": [0.027, 0.27, 2.6, 21], "900 K": [0.024, 0.23, 2.3, 20]}, "conductivity_over_relaxation_time_by_axis_1e18_per_ohm_m_s": {"a": {"300 K": [0.042, 0.4, 3.4, 24], "600 K": [0.032, 0.32, 3.0, 23], "900 K": [0.027, 0.26, 2.6, 22]}, "b": {"300 K": [0.026, 0.26, 2.6, 22], "600 K": [0.025, 0.25, 2.4, 21], "900 K": [0.023, 0.23, 2.2, 20]}, "c": {"300 K": [0.029, 0.29, 2.8, 21], "600 K": [0.025, 0.25, 2.4, 19], "900 K": [0.021, 0.21, 2.1, 17]}}, "fermi_level_below_the_valence_band_top_eV": {"300 K": [-0.08, -0.02, 0.07, 0.24], "600 K": [-0.23, -0.11, 0.02, 0.22], "900 K": [-0.41, -0.23, -0.05, 0.19]}, "conductivity_mass_in_electron_masses": {"300 K": [0.88, 0.89, 0.96, 1.3], "600 K": [1.0, 1.0, 1.1, 1.3], "900 K": [1.2, 1.2, 1.2, 1.4]}, "seebeck_mass_in_electron_masses": {"300 K": [1.1, 1.1, 1.3, 1.9], "600 K": [1.4, 1.4, 1.5, 2.0], "900 K": [1.7, 1.7, 1.7, 2.0]}, "highest_power_factor_over_relaxation_time_1e10_W_per_m_K2_s": {"300 K": 6.7, "600 K": 24, "900 K": 44}, "doping_at_that_power_factor_per_cm3": {"300 K": 1e+21, "600 K": 1e+21, "900 K": 1e+21}, "seebeck_coefficient_at_that_power_factor_microvolt_per_K": {"300 K": 55, "600 K": 107, "900 K": 150}, "with_a_coefficient_of_at_least_100_microvolt_per_K": {"highest_power_factor_over_relaxation_time_1e10_W_per_m_K2_s": {"300 K": 6.6}, "doping_at_that_power_factor_per_cm3": {"300 K": 2e+20}, "seebeck_coefficient_at_that_power_factor_microvolt_per_K": {"300 K": 116}}, "gap_of_these_bands_eV": 2.69}, "ground_state": {"method": "r²SCAN+rVV10", "program": "dft", "energy_above_hull_meV_per_atom": 7, "magnetic_order": "none"}, "notes_on_the_results": {"notes": ["The bands have a gap of 2.69 eV, against a gap of 2.75 eV without spin–orbit coupling.", "Within 0.3 eV of their top, the valence bands have maxima at Γ (one valley), at Γ (one valley, 0.04 eV lower) and at Γ (one valley, 0.25 eV lower).", "The highest power factor is sought among the dopings of 10¹⁷ to 10²¹ per cm³ that give the coefficient the carriers' own sign, and leave the Fermi level within 0.5 eV of the gap. At 300, 600 and 900 K it is still rising at one of those limits. At 300 K its coefficient is under 100 μV/K in size, so the carriers' own conduction of heat would leave a poor thermoelectric."]}, "run_times": {"this_property": ["r²SCAN single point, 2 runs (6 atoms): 7 s (72 k-points) and 11 s (240 k-points) on 4 vCPUs (AMD EPYC).", "r²SCAN single point with band energies, 2 runs (6 atoms, 72 k-points): 8 s (bands at 33 k-points) and 12 s (bands at 78 k-points) on 4 vCPUs (AMD EPYC).", "r²SCAN+SOC single point with band energies, 3 runs (6 atoms, 72 k-points): from 10 s (bands at 48 k-points) to 27 s (bands at 146 k-points) on 16 vCPUs (Intel Xeon), summing to 58 s.", "BoltzTraP2, band interpolation and Boltzmann transport (6 atoms, 10 bands, 304 irreducible k-points): 5 s on 4 vCPUs (Intel Xeon).", "BoltzTraP2, band interpolation and search for valleys (6 atoms, 10 bands, 304 irreducible k-points): 3 s on 4 vCPUs (Intel Xeon).", "Together these used 19 vCPU-minutes."]}}